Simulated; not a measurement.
{"formula": "Ti7P4", "space_group": "C2/m", "property": "plasma frequency and Fermi velocity", "method": {"name": "r²SCAN", "program": "The DFT code and BoltzTraP2 26.3.1", "known_error": "In our tests on 28 metals, its plasma frequencies missed the measured ones by 13% in the median and were mostly too high, most of all in the magnets Fe and FeSn, at 1.7 and 2.6 times the measured."}, "notes": ["BoltzTraP2 interpolated the bands from 1334 irreducible k-points. The sums over the Fermi surface are at 300 K, without spin–orbit coupling. The plasma frequency is Drude's, unscreened. All electrons are taken to have one mean free path λ, which isn't calculated. Correlations that make electrons heavier are left out.", "These are the figures of the magnetic order that is given, and can change much with that order."], "caution": "The crystal's structure or ground state is in some doubt; see the notes after the results.", "values": {"plasma_frequency_eV": 1.93, "rms_fermi_velocity_1e5_m_per_s": 1.81, "resistivity_times_mean_free_path_1e-16_ohm_m2": 26.5, "lowest_plasma_frequency_eV": 1.43, "highest_plasma_frequency_eV": 2.47, "resistivity_times_mean_free_path_along_best_axis_1e-16_ohm_m2": 17.1, "resistivity_times_mean_free_path_along_worst_axis_1e-16_ohm_m2": 43.5, "spin_polarisation_of_current_percent": -3}, "structure": {"cell": {"a": 14.6, "b": 3.398, "c": 13.604, "beta": 104.76}, "sites": [["Ti", "2a", 0, 0, 0], ["Ti", "2d", 0, 0.5, 0.5], ["Ti", "4i", 0.0036, 0, 0.6631], ["Ti", "4i", 0.179, 0, 0.5416], ["Ti", "4i", 0.1964, 0, 0.3075], ["Ti", "4i", 0.2054, 0, 0.7941], ["Ti", "4i", 0.3396, 0, 0.0317], ["Ti", "4i", 0.4293, 0, 0.8301], ["P", "4i", 0.0616, 0, 0.8498], ["P", "4i", 0.1782, 0, 0.1097], ["P", "4i", 0.3697, 0, 0.3426], ["P", "4i", 0.3728, 0, 0.6042]], "relaxed_in": "r²SCAN", "starting_structure": "a calculated one from the Materials Project"}, "ground_state": {"method": "r²SCAN", "program": "dft", "energy_above_hull_meV_per_atom": 0, "magnetic_order": "ferromagnetic", "kind_of_order_is_decided_in_this_method": false}, "notes_on_the_results": {"notes": ["The plasma frequency is 2.47 eV along b, 1.75 at 13° from a and 1.43 at 13° from the normal to the ab plane, with a root mean square of 1.93.", "The resistivity times λ is 17.1 × 10⁻¹⁶ Ω m² along b, 31.5 at 10° from a and 43.5 at 10° from the normal to the ab plane, with a harmonic mean of 26.5.", "The mean plasma frequency is 1.35 eV for the majority spin and 1.39 eV for the minority spin, which add in squares. In these sums the two spins have 0.36 and 0.29 states per eV and atom, with root-mean-square velocities of 1.69 and 1.96 × 10⁵ m/s. With one relaxation time, the current's spin polarisation is 3%, in favour of the minority spin.", "The remaining notes are on the crystal's structure and ground state.", "The magnetic order is undecided, since the lowest states are too close to rank with confidence. DFT often gives a metal weak moments that the real one lacks, so this one's may not be real."]}, "run_times": {"this_property": ["r²SCAN single point with band energies, 10 runs (22 atoms, 324 k-points, spin-polarised): from 49 s (bands at 88 k-points) to 1.9 min (bands at 180 k-points) on 16 vCPUs, summing to 15 min.", "BoltzTraP2, band interpolation and Boltzmann transport, 4 runs (22 atoms, 24 bands): from 3 s (88 irreducible k-points) to 10 s (1,334 irreducible k-points) on 4 vCPUs (AMD EPYC), summing to 21 s.", "Together these used 4.0 vCPU-hours."]}}